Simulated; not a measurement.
{"formula": "Bi2TeSe2", "space_group": "R-3m", "property": "Seebeck coefficient against doping and temperature", "of": {"carriers": "holes"}, "method": {"name": "Boltzmann equation at a constant relaxation time, on HSE06's bands with spin–orbit coupling, as our own script fitted them to its levels and r²SCAN's", "program": "The DFT code and BoltzTraP2 26.3.1", "known_error": "In our tests on five undoped semimetals at 300 K, it had the wrong sign in two, and missed the measured coefficients by 8 to 79 μV/K, while it gave another, Fe₂VAl, a false gap of about 1 eV. In later tests with the DFT code on ScAs and WSi₂, whose bands overlap by over 1 eV, it had the right signs, and missed their small coefficients by up to 7 μV/K. In our tests on 16 doped crystals with gaps under 1 eV in r²SCAN, it missed 66 measured coefficients by 20 μV/K in the median, and nine in ten by under 70. Our checks add no k-points between the lines that a note describes, so a value can occasionally be off by several times what they show, above all where many bands cross near an edge, as in a supercell."}, "notes": ["The undoped values hang on the gap, and the coefficient above all on the assumption that electrons and holes have the same relaxation time. At 300 K they hold only for a perfect crystal, since a real one's defects can outnumber so few carriers.", "Each mass is that of one parabolic band with as many holes and the same conductivity or Seebeck coefficient. Those are of the holes alone, and count the undoped crystal's own among them.", "The values without an axis are for grains of all orientations side by side.", "While one sign of carrier conducts, the coefficient depends on how the relaxation time changes with energy, and not on its length. The second set of values has scattering in proportion to the density of states, which in doped crystals missed measurements by more, nearly always falling short, and sometimes had the wrong sign.", "Doping only moves the Fermi level in the static crystal's bands, which is crude at 10²¹ per cm³. Phonon drag and polarons are left out, and whether the crystal can be so doped or so heated isn't calculated.", "The remaining notes are on the crystal's structure and ground state.", "The ground state's two gaps alone don't show whether spin–orbit coupling has inverted the bands.", "Without spin–orbit coupling, the gap in r²SCAN+rVV10 of a compound of Pb, Bi or Po can be far wider than the real one, as it is in PbTe and Bi₂Te₃.", "With spin–orbit coupling a gap in r²SCAN+rVV10 is usually too narrow, unless the bands are inverted, so it needn't be nearer the real one than the gap without."], "caution": "Some of these results are doubtful; see the notes after them.", "values": {"net_doping_per_cm3": [1e+18, 1e+19, 1e+20, 1e+21], "seebeck_coefficient_microvolt_per_K": {"300 K": [478, 320, 148, 51], "600 K": [-49, 274, 236, 107], "900 K": [-42, 43, 278, 157]}, "seebeck_coefficient_with_scattering_by_density_of_states_microvolt_per_K": {"300 K": [94, 151, 71, -7], "600 K": [-176, -186, 92, 23], "900 K": [-112, -130, -79, 46]}, "seebeck_coefficient_by_axis_microvolt_per_K": {"a": {"300 K": [470, 316, 144, 49], "600 K": [-71, 253, 229, 102], "900 K": [-65, 12, 264, 150]}, "c": {"300 K": [537, 357, 180, 60], "600 K": [235, 414, 273, 125], "900 K": [248, 326, 339, 183]}}, "conductivity_over_relaxation_time_1e18_per_ohm_m_s": {"300 K": [0.082, 0.77, 6.6, 42], "600 K": [0.62, 0.76, 5.5, 41], "900 K": [2.2, 2.0, 5.0, 38]}, "conductivity_over_relaxation_time_by_axis_1e18_per_ohm_m_s": {"a": {"300 K": [0.11, 1.0, 8.6, 50], "600 K": [0.87, 0.99, 7.0, 48], "900 K": [3.0, 2.7, 6.1, 45]}, "c": {"300 K": [0.027, 0.26, 2.6, 27], "600 K": [0.13, 0.3, 2.7, 26], "900 K": [0.49, 0.59, 2.7, 25]}}, "undoped_seebeck_coefficient_microvolt_per_K": {"300 K": -199, "600 K": -92, "900 K": -50}, "undoped_seebeck_coefficient_with_scattering_by_density_of_states_microvolt_per_K": {"300 K": -334, "600 K": -165, "900 K": -110}, "undoped_seebeck_coefficient_by_axis_microvolt_per_K": {"a": {"300 K": -212, "600 K": -110, "900 K": -73}, "c": {"300 K": 33, "600 K": 171, "900 K": 237}}, "undoped_conductivity_over_relaxation_time_1e18_per_ohm_m_s": {"300 K": 0.035, "600 K": 0.68, "900 K": 2.2}, "undoped_conductivity_over_relaxation_time_by_axis_1e18_per_ohm_m_s": {"a": {"300 K": 0.049, "600 K": 0.95, "900 K": 3.1}, "c": {"300 K": 0.0058, "600 K": 0.13, "900 K": 0.48}}, "undoped_carriers_of_each_sign_per_cm3": {"300 K": 8.5e+16, "600 K": 2.4e+18, "900 K": 1.1e+19}, "fermi_level_below_the_valence_band_top_eV": {"300 K": [-0.07, -0.01, 0.07, 0.24], "600 K": [-0.17, -0.1, 0.02, 0.22], "900 K": [-0.22, -0.19, -0.05, 0.18]}, "conductivity_mass_in_electron_masses": {"300 K": [0.36, 0.37, 0.43, 0.67], "600 K": [0.48, 0.48, 0.51, 0.69], "900 K": [0.59, 0.59, 0.6, 0.73]}, "seebeck_mass_in_electron_masses": {"300 K": [1.2, 1.2, 1.3, 1.7], "600 K": [1.4, 1.4, 1.4, 2.0], "900 K": [1.7, 1.7, 1.7, 2.2]}, "highest_power_factor_over_relaxation_time_1e10_W_per_m_K2_s": {"300 K": 15, "600 K": 47, "900 K": 95}, "doping_at_that_power_factor_per_cm3": {"300 K": 9e+19, "600 K": 1e+21, "900 K": 1e+21}, "seebeck_coefficient_at_that_power_factor_microvolt_per_K": {"300 K": 154, "600 K": 107, "900 K": 157}, "gap_of_these_bands_eV": 0.19}, "structure": {"cell": {"a": 4.236, "c": 29.873}, "sites": [["Bi", "6c", 0, 0, 0.4043], ["Te", "3a", 0, 0, 0], ["Se", "6c", 0, 0, 0.2122]], "relaxed_in": "r²SCAN+rVV10", "starting_structure": "a calculated one from the Materials Project"}, "ground_state": {"method": "r²SCAN+rVV10", "program": "dft", "energy_above_hull_meV_per_atom": 41, "magnetic_order": "none"}, "notes_on_the_results": {"notes": ["The bands are r²SCAN's, corrected by a fit to HSE06's own levels at 38 k-points. Near the edges the fit misses a point that is left out of it by about 3 meV, on average.", "The bands have a gap of 0.19 eV, against a gap of 0.08 eV in r²SCAN with spin–orbit coupling.", "Within 0.3 eV of their top, the valence bands have maxima at Γ (one valley), at a point near k = (0, 0.06, 1.09) (6 valleys, 0.04 eV lower) and at Γ (one valley, 0.29 eV lower). Here k is in the reciprocal axes of the conventional cell. Valleys with a barrier of under 15 meV between them count as one. Where two bands cross, the interpolation can make the crossing look like a valley.", "The sums count the calculated bands' states within 1.2 eV of the band edges, with BoltzTraP2's limit on the Fermi function's argument (fd._FD_XMAX) set to 60. For the second set, our script finds the mean squared velocity at each energy in bins of 0.005 meV, on up to eight randomly shifted k-meshes.", "BoltzTraP2 interpolated the bands from 1,433 k-points that symmetry leaves distinct, and misses further points near the edges by about 1 meV. The crystal's lattice planes lie up to 10.0 Å apart, so each k-point near a band edge was put on a line of 16 across the zone, at right angles to those planes. As a check, the sums were repeated with lines of half as many, and with a Fourier series that is smoother from one line to the next, and on a coarser mesh of the interpolated bands, each time with other random shifts. That changes the given tables of Seebeck coefficients and conductivities by 5% or less, with a coefficient's size taken as at least 86 μV/K and at most 500.", "The undoped crystal's own electrons and holes change the coefficient by 10 μV/K or more up to 10¹⁸ per cm³ at 300 K, up to 10¹⁹ at 600 K and up to 10²⁰ at 900 K, and the second set's often at heavier doping and lower temperature too. Those values, of which some even have their sign reversed, hang on the gap, and on giving electrons and holes the same relaxation time.", "The highest power factor is sought among the dopings of 10¹⁷ to 10²¹ per cm³ that give the coefficient the carriers' own sign, and leave the Fermi level within 0.5 eV of the gap. At 600 and 900 K it is still rising at one of those limits.", "The remaining notes are on the crystal's structure and ground state.", "Another structure of this formula, one from the Materials Project in space group R3m, lies 40 meV per atom below the crystal."]}, "run_times": {"this_property": ["r²SCAN single point, 2 runs (5 atoms): 6 s (81 k-points) and 6 s (338 k-points) on 4 vCPUs (Intel Xeon).", "r²SCAN single point with band energies, 3 runs (5 atoms, 81 k-points): from 6 s (bands at 22 k-points) to 8 s (bands at 59 k-points) on 4 vCPUs (Intel Xeon), summing to 21 s.", "r²SCAN+SOC single point with band energies, 10 runs (5 atoms, 81 k-points): from 4 s (bands at 42 k-points) to 48 s (bands at 166 k-points) on 16 vCPUs, summing to 4.8 min.", "r²SCAN+SOC single point with band energies, 3 runs (5 atoms, 81 k-points): from 7 s to 25 s (both of those: bands at 8 k-points) on 4 vCPUs, summing to 42 s.", "Gaussian-process model of a hybrid's correction to the bands, 3 runs: 1 to 2 s each on 4 vCPUs (Intel Xeon), summing to 4 s.", "HSE06+SOC single point with band energies, 2 runs (5 atoms, 49 k-points, light settings): 65 s (bands at 12 k-points) and 70 s (bands at 18 k-points) on 16 vCPUs (Intel Xeon).", "BoltzTraP2, band interpolation and Boltzmann transport, 4 runs (5 atoms, 5 bands): from 40 s to 94 s (both of those: 1,433 irreducible k-points) on 4 vCPUs (AMD EPYC), summing to 4.3 min.", "BoltzTraP2, band interpolation and search for valleys (5 atoms, 5 bands, 283 irreducible k-points): 12 s on 4 vCPUs (AMD EPYC).", "Together these used 2.3 vCPU-hours."]}}